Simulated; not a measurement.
{"formula": "TlPbMnCl6", "space_group": "P1", "property": "magnetic ground state among collinear orders", "method": {"name": "r²SCAN+U+rVV10 (U = 1.7 eV on Mn)", "program": "dft", "known_error": "On oxides and halides with a U in our tests, it told rightly whether a magnet has a net moment or is an antiferromagnet in 158 of 184, missed measured ordered moments by 0.3 μB on average, and gave an order to 10 of 11 that really have none. Its competing phases and elements may have used any of our builds. Put on one zero, their energies agreed within 0.13 meV per atom in nine of ten, but about one magnetic run in fifty ended in another state."}, "notes": ["The moments are spins alone, and a site's is that within a sphere whose radius is about 0.4 of its atom's shortest bond.", "A label such as Cl2 counts that element's sites, in the structure's order.", "The values with spin–orbit coupling rest on a further run, with no atom moved and the spins started along c. All the others leave it out.", "In our tests on five chlorides and bromides, the gap in r²SCAN with a U was up to 1.5 eV too narrow.", "With a U, an order of the d orbitals can distort a crystal far more than it really does."], "caution": "Some of these results are doubtful; see the notes after them.", "structure": {"cell": {"a": 5.622, "b": 6.657, "c": 6.931, "alpha": 61.7, "beta": 88.31, "gamma": 89.59}, "sites": [["Tl", "1a", 0, 0, 0], ["Pb", "1a", 0.3909, 0.3452, 0.2909], ["Mn", "1a", 0.2741, 0.6792, 0.6462], ["Cl", "1a", 0.0113, 0.456, 0.021], ["Cl", "1a", 0.0305, 0.5522, 0.4636], ["Cl", "1a", 0.0381, 0.0019, 0.5407], ["Cl", "1a", 0.4927, 0.3568, 0.744], ["Cl", "1a", 0.4968, 0.7865, 0.8561], ["Cl", "1a", 0.508, 0.9278, 0.2866]], "relaxed_in": "r²SCAN+U+rVV10 (U = 1.7 eV on Mn)", "starting_structure": "a calculated one from the Alexandria database"}, "values": {"magnetic_order": "ferromagnetic", "kind_of_order_is_decided_in_this_method": false, "net_moment_μB_per_formula_unit": 4.0, "magnetisation_T": 0.2, "site_moments_μB": {"Mn": 3.75, "Cl2": -0.04, "Cl4": -0.04, "Cl3": -0.04, "Cl5": -0.04, "Cl1": 0.03, "Cl6": 0.05}, "with_spin_orbit": {"sizes_of_spin_moments_μB": {"Mn": 3.75}, "net_spin_moment_μB_per_formula_unit": 4.0}, "without_it_on_the_same_k_points": {"sizes_of_spin_moments_μB": {"Mn": 3.75}, "net_spin_moment_μB_per_formula_unit": 4.0}, "list_of_orders": [{"order": "parallel spins", "energy_meV_per_magnetic_atom": 0}, {"order": "spins opposed in all of the Mn–Mn pairs at 5.62 Å, none at 6.66 Å and none at 6.93 Å", "energy_meV_per_magnetic_atom": 0.1}, {"order": "spins opposed in none of the Mn–Mn pairs at 5.62 Å, all at 6.66 Å and none at 6.93 Å", "energy_meV_per_magnetic_atom": 1.5}, {"order": "spins opposed in none of the Mn–Mn pairs at 5.62 Å, all at 6.66 Å and all at 6.93 Å", "energy_meV_per_magnetic_atom": 1.6}]}, "ground_state": {"method": "r²SCAN+U+rVV10", "program": "dft", "energy_above_hull_meV_per_atom": 61}, "notes_on_the_results": {"notes": ["By their coarse meshes of k-points, the list's energies can be several meV off.", "The crystal's relaxation began in space group C2 with 9 atoms in the primitive cell, and didn't keep that symmetry.", "The magnetic order is undecided, since the lowest states are too close to rank with confidence. One of them has opposed spins and no net moment, and the values are for another.", "This is the lowest state found from 22 collinear starts. The list's distances and energies, per Mn, are from rougher runs with fewer k-points, on one structure close to the final one. In the rougher runs, an opposed order at +1.6 meV per Mn has a gap in r²SCAN+U+rVV10 that is 0.22 eV wider than parallel spins'. The list leaves out further states, from +1.7 up.", "Parallel spins gain 401 meV per Mn by a distortion that changes the crystal's symmetry, to which an opposed order led.", "The electrons with a U may settle in several states, and this is the lowest that a search found in this cell. The orbitals with a U have less symmetry than the starting structure, and the atoms were free to follow."]}}